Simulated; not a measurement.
{"formula": "C14H14N2O5", "space_group": "P-1", "property": "Bader charges", "method": {"name": "r²SCAN+rVV10, with Bader's analysis of the density", "program": "our DFT code", "known_error": "In our tests on over 100 crystals, our DFT code's and VASP's mean charges of an element differed by 0.01 e in the median, and by about 0.3 e at most, in perchlorates, where our DFT code's match a calculation with all the electrons."}, "notes": ["Sites are numbered by element in the order of the structure's list, and are given only where an element's atoms differ by 0.05 e or more.", "A Bader charge is not an oxidation state: in a salt it's usually smaller, and in an alloy it also counts how the atoms share the space.", "Our own script averages the atoms' charges, and gives any maximum of the density on a bond between two like atoms of a non-metal or metalloid to those atoms.", "The remaining notes are on the crystal's structure and ground state.", "In a crystal of molecules, the gap in r²SCAN+rVV10 was typically 35 to 45% narrower than by G₀W₀ in our tests."], "structure": {"cell": {"a": 4.748, "b": 7.853, "c": 17.495, "alpha": 80.12, "beta": 86.32, "gamma": 77.35}, "sites": [["C", "2i", 0.0012, 0.2283, 0.1738], ["C", "2i", 0.0097, 0.102, 0.2422], ["C", "2i", 0.0242, 0.3231, 0.4366], ["C", "2i", 0.0416, 0.7778, 0.4866], ["C", "2i", 0.0993, 0.4325, 0.6659], ["C", "2i", 0.1493, 0.4978, 0.2939], ["C", "2i", 0.1658, 0.5223, 0.5941], ["C", "2i", 0.2186, 0.2044, 0.1176], ["C", "2i", 0.2332, 0.9527, 0.2517], ["C", "2i", 0.2565, 0.5072, 0.8994], ["C", "2i", 0.2691, 0.2641, 0.3923], ["C", "2i", 0.3212, 0.9672, 0.93], ["C", "2i", 0.4437, 0.054, 0.1281], ["C", "2i", 0.4474, 0.9282, 0.1949], ["H", "2i", 0.0436, 0.8838, 0.0453], ["H", "2i", 0.0722, 0.4429, 0.9092], ["H", "2i", 0.1488, 0.0499, 0.6051], ["H", "2i", 0.2069, 0.5636, 0.2371], ["H", "2i", 0.2191, 0.2995, 0.065], ["H", "2i", 0.2381, 0.309, 0.6903], ["H", "2i", 0.237, 0.8589, 0.3052], ["H", "2i", 0.2787, 0.5715, 0.9488], ["H", "2i", 0.3559, 0.772, 0.7104], ["H", "2i", 0.3601, 0.4721, 0.5617], ["H", "2i", 0.3857, 0.1442, 0.5398], ["H", "2i", 0.3777, 0.1871, 0.7984], ["H", "2i", 0.4206, 0.1427, 0.4133], ["H", "2i", 0.4506, 0.4076, 0.8917], ["O", "2i", 0.121, 0.1123, 0.9144], ["O", "2i", 0.1896, 0.8778, 0.7008], ["O", "2i", 0.2275, 0.6325, 0.8295], ["O", "2i", 0.2941, 0.7663, 0.4615], ["O", "2i", 0.3101, 0.8553, 0.989], ["N", "2i", 0.1843, 0.1196, 0.5521], ["N", "2i", 0.3303, 0.3477, 0.3224]], "relaxed_in": "r²SCAN+rVV10", "starting_structure": "a measured one from the Crystallography Open Database"}, "values": {"mean_charges_e": {"C": 0.42, "H": 0.21, "O": -1.24, "N": -1.33}, "charges_of_unlike_sites_e": {"C1": 0.54, "C2": 0.61, "C3": -0.02, "C4": 1.56, "C5": -0.01, "C6": 0.56, "C7": -0.02, "C8": -0.01, "C9": -0.01, "C10": 0.45, "C11": 0.57, "C12": 1.62, "C13": 0.02, "C14": -0.02, "H1": 0.66, "H2": 0.04, "H3": 0.48, "H4": 0.08, "H5": 0.08, "H6": 0.07, "H7": 0.07, "H8": 0.05, "H9": 0.65, "H10": 0.13, "H11": 0.51, "H12": 0.06, "H13": 0.08, "H14": 0.06, "O1": -1.24, "O2": -1.24, "O3": -1.16, "O4": -1.27, "O5": -1.26}, "mean_basin_volumes_Å3": {"C": 9.2, "H": 5.3, "O": 16.0, "N": 14.8}}, "ground_state": {"method": "r²SCAN+rVV10", "program": "our DFT code", "energy_above_hull_meV_per_atom": 197, "magnetic_order": "none"}, "notes_on_the_results": {"notes": ["The remaining notes are on the crystal's structure and ground state.", "Its volume ends 6% smaller than in the measured structure from which it began. The calculation leaves out thermal and zero-point expansion."]}, "run_times": {"this_property": ["Our DFT code, r²SCAN+rVV10 single point with Bader charges (70 atoms, 64 k-points): 49 s on 16 vCPUs (Intel Xeon)."]}}